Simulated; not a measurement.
{"formula": "BaMn(PO4)ClF", "space_group": "P2_1/c", "property": "band gap and magnetic moments under pressure", "method": {"name": "r²SCAN+U (U = 1.7 eV on Mn), from cells of slightly less and more volume with the shape and atoms relaxed, at 0 K", "program": "dft", "known_error": "In our tests of r²SCAN on nine mostly stiff crystals without moments, the gap's dE/d ln V was on average 1.0 eV from the measured one and its dE/dP 7 meV per GPa, though a soft crystal's error per GPa can be many times that, and those tests say nothing of a magnet's slopes."}, "notes": ["The remaining notes are on the crystal's structure and ground state.", "In our tests on oxides, the gap in r²SCAN with a U missed measured ones by 0.5 eV on average, and was about as often too wide as too narrow.", "r²SCAN+U can choose the wrong magnetic order, or give one to a crystal that really has none."], "caution": "Some of these results are doubtful; see the notes after them.", "structure": {"cell": {"a": 7.305, "b": 8.597, "c": 8.937, "beta": 107.42}, "sites": [["Ba", "4e", 0.0423, 0.2301, 0.3847], ["Mn", "4e", 0.3878, 0.0013, 0.7256], ["P", "4e", 0.4486, 0.7485, 0.9884], ["O", "4e", 0.3153, 0.6544, 0.3555], ["O", "4e", 0.3181, 0.6534, 0.0606], ["O", "4e", 0.4113, 0.1507, 0.8871], ["O", "4e", 0.4171, 0.1454, 0.5717], ["Cl", "4e", 0.2321, 0.0332, 0.1724], ["F", "4e", 0.0936, 0.0697, 0.6555]], "relaxed_in": "r²SCAN+U (U = 1.7 eV on Mn)", "starting_structure": "a calculated one from the Materials Project"}, "values": {"gap_slope_with_pressure_meV_per_GPa": 8.9, "gap_slope_with_log_volume_eV": -0.7, "least_direct_gap_slope_with_log_volume_eV": -0.73, "log_moment_slope_with_log_volume": 0.14, "hydrostatic_bulk_modulus_GPa": 78.1}, "ground_state": {"method": "r²SCAN+U", "program": "dft", "energy_above_hull_meV_per_atom": 0, "band_gap_eV": 1.09, "magnetic_order": "antiferromagnetic"}, "notes_on_the_results": {"notes": ["With 2% less and more volume (steps of 0.02 in ln V), and the shape and atoms relaxed, in the same magnetic order, the pressure changes by +1.65 and −1.47 GPa, which is a bulk modulus of 78.1 GPa. Each 1% of volume changes a by 0.54%, b by 0.27% and c by 0.17%, and the angles too.", "The r²SCAN+U gap changes by +14 meV when squeezed and by −14 meV when stretched, so dE/d ln V is −0.70 eV and dE/dP is 8.9 meV per GPa.", "The least direct gap changes by +14 meV when squeezed and by −15 meV when stretched, so its dE/d ln V is −0.73 eV and its dE/dP is 9.3 meV per GPa.", "The integral of the spin density's size, which is 0.47 μB per atom, changes by −0.28% when squeezed and by +0.28% when stretched, so d ln m/d ln V is 0.14.", "A slope of under 1 eV in the volume is within the method's error, so even its sign is unsure."]}, "run_times": {"this_property": ["r²SCAN+U relaxation in a fixed cell, 9 runs (36 atoms, 72 k-points, spin-polarised): from 1.7 min (2 steps) to 3.1 min (5 steps) on 16 vCPUs, summing to 19 min.", "r²SCAN+U single point with band energies, 3 runs (36 atoms, 72 k-points, bands at 48 k-points, spin-polarised): 1.8 to 2.8 min each on 16 vCPUs, summing to 6.5 min.", "Together these used 6.9 vCPU-hours."]}}